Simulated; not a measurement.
{"formula": "Bi2NiInO6", "space_group": "Pc", "property": "altermagnetism and spin splitting", "method": {"name": "r²SCAN+U (U = 2.4 eV on Ni)", "program": "dft", "known_error": "Its classing of a given order agreed with a second analysis for all 137 antiferromagnets in our tests, and r²SCAN overstated the largest splitting by 40% in the one metal that we set against photoemission (Yang et al., arXiv:2405.12575)."}, "notes": ["These values belong to the calculated collinear order, which may well not be the real one, and another order would have others.", "The remaining notes are on the crystal's structure and ground state.", "In our tests on oxides of divalent Mn or Ni, the gap in r²SCAN with a U was mostly too narrow, by up to 1.8 eV.", "r²SCAN+U can choose the wrong magnetic order, or give one to a crystal that really has none."], "structure": {"cell": {"a": 5.467, "b": 5.913, "c": 9.606, "beta": 124.46}, "sites": [["Bi", "2a", 0, 0.1953, 0], ["Bi", "2a", 0.4476, 0.2959, 0.4679], ["Ni", "2a", 0.714, 0.2549, 0.2253], ["In", "2a", 0.2167, 0.2475, 0.729], ["O", "2a", 0.0796, 0.0822, 0.2632], ["O", "2a", 0.3399, 0.4296, 0.1813], ["O", "2a", 0.4381, 0.0315, 0.6442], ["O", "2a", 0.6042, 0.3005, 0.9833], ["O", "2a", 0.8325, 0.1877, 0.4674], ["O", "2a", 0.9456, 0.4255, 0.7933]], "relaxed_in": "r²SCAN+U (U = 2.4 eV on Ni)", "starting_structure": "a calculated one from the Alexandria database"}, "values": {"is_altermagnet": true, "largest_spin_moment_within_a_sphere_μB": 1.69, "wave_type": "d", "mean_splitting_in_the_top_1_eV_of_filled_states_eV": 0.039, "mean_splitting_in_the_bottom_1_eV_of_empty_states_eV": 0.021, "largest_splitting_in_those_filled_states_eV": 0.249, "is_clearly_below_other_sorts_of_order": false, "best_other_order_less_best_altermagnet_meV_per_magnetic_atom": null}, "ground_state": {"method": "r²SCAN+U", "program": "dft", "energy_above_hull_meV_per_atom": 81, "magnetic_order": "antiferromagnetic"}, "notes_on_the_results": {"notes": ["In the calculated order, spins are parallel out to 5.47 Å, and opposed in all of the Ni–Ni pairs at 5.61 Å and in all at 5.63 Å. The real crystal's pattern can be another.", "It is an altermagnet, of d-wave type. No translation or inversion takes one spin's atoms to the other's, but a glide reflection does. So the two spins' bands are split, with a sign that changes across two surfaces through Γ. Of the orders that were searched, the best that isn't an altermagnet came out no higher than it. That compares the best order of each sort on the structure and k-points of the search's rougher runs, and so leaves out what each gains by relaxing. An order that alternates from cell to cell is no altermagnet. For each of the 7 distinct ways to double the cell, the one that is most like this order was also run, with no atom moved from this order's own relaxed structure. The lowest of those, which alternates across the (010) planes, lies 10 meV per Ni higher.", "The splittings leave out spin–orbit coupling, and are between each band and the same band of the other spin at its k-point. A mean splitting is over a mesh of 251 k-points that is skewed to keep off the planes where symmetry allows no splitting. The largest splitting found in the top 1 eV of the filled states is 0.25 eV, between −1.19 and −0.95 eV from the valence top, at a point near k = (0.21, 0.25, 0.09). Bands are paired in order of energy, which understates a splitting where they cross. Here k is in the reciprocal axes of the conventional cell.", "Its class and wave type belong to the distorted crystal, and can be others in space group P2_1/c, with which the relaxation began.", "The remaining notes are on the crystal's structure and ground state.", "The crystal's relaxation began in space group P2_1/c with 20 atoms in the primitive cell, and didn't keep that symmetry.", "Against the structure on which the magnetic orders were first compared, the lowest one's relaxation shifts atoms by up to 0.18 Å."]}, "run_times": {"this_property": ["r²SCAN+U single point with band energies (20 atoms, 150 k-points, bands at 125 k-points, spin-polarised): 64 s on 16 vCPUs (AMD EPYC).", "r²SCAN+U single point, 8 runs (spin-polarised): from 29 s (20 atoms, 96 k-points) to 74 s (40 atoms, 48 k-points) on 16 vCPUs (AMD EPYC), summing to 6.1 min.", "Together these used 1.9 vCPU-hours."]}}